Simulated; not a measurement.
{"material": "amorphous Al₀.₉Sr₀.₁O₁.₄₅ on Si", "family": "amorphous insulators on silicon, germanium and other cubic channels", "design": {"channel": "Si", "host": "Al", "guest": "Sr", "share": 0.1, "nitrogen": 0}, "what": "one cell of amorphous Al₀.₉Sr₀.₁O₁.₄₅", "formula": "Al44Sr5O71", "method": "Quenched from the melt with the learned potential PET-MAD, which also gave the vibrations, and relaxed with its cell in r²SCAN (our DFT code). The gap with vibrations is from one snapshot, so its difference from the gap at rest is noisy. A gap is at Γ. It passes over one filled level for every 20 anions, and up to as many empty ones that are spread over fewer than ten atoms. Our DFT code is version 0.2.0, and VASP is version 6.6.1, in our patched build r10. PET-MAD gives forces in two ways, as the gradient of its energy and by a quicker direct prediction, which needn't agree with it. This cell was quenched with the gradient, and the glasses in the method's own check against measurements with the direct forces. The optical permittivity is from r²SCAN in VASP.", "check_against_measurements": {"summary": "This method failed its check, against internal photoemission from one group on 12 channels and photoemission from seven groups on silicon. Between channels, a change in the insulator's conduction edge over the channel's valence edge was 0.68 eV off (root mean square), where 0.5 was allowed and predicting no change gives 0.70. A change of insulator was 0.69 eV off for electrons, against 0.64, and 0.87 for holes, against 0.92. Without silica, both were about twice as far off as predicting no change. Against internal photoemission, the conduction edges of insulators other than silica lay 0.5 eV too low on silicon, on average, and 0.5 eV too high on germanium. Barriers for holes were 0.7 eV too high on average, and Al₂O₃'s and HfO₂'s on silicon 0.9 to 2.3 eV too high. Nine of the alloy channels weren't compared, SiGe among them. The channel's gap, which the barrier for electrons subtracts, is unchecked, as are the density, the permittivity and the bonds.", "properties": {}}, "caveats": ["By our own rule, a cell is partly crystallised if its cations' strongest Bragg peak is over half a perfect crystal's. Glassy ones have 0.15 to 0.4 of it, and some lie between.", "The hybrid's gaps of these glasses can miss those of real films by about 2 eV either way. Silica's is 9.9 eV against a measured 8.9 (Afanas'ev and Stesmans, 2000)."], "quench_ps": 14.1, "partly_crystallised": false, "density_g_cm3": 3.205, "optical_permittivity_zz": 2.745, "gap_ev": {"r2scan": 4.238, "hse06": 5.3, "dielectric_dependent_pbe0": 7.173, "dielectric_dependent_pbe0_with_vibrations": 6.94}, "cations": {"Al": {"anions_around": 4.386, "median_bond_angstrom": 1.799}, "Sr": {"anions_around": 7.0, "median_bond_angstrom": 2.613}}, "largest_force_left_ev_angstrom": 0.042, "structure_from_learned_potential": {"lattice_angstrom": [[11.305, 0.0, 0.0], [0.0, 11.305, 0.0], [0.0, 0.0, 11.305]], "sites_fractional": [["O", 0.425, 0.9372, 0.2056], ["O", 0.7497, 0.8979, 0.5699], ["O", 0.3319, 0.5499, 0.9845], ["O", 0.6936, 0.2925, 0.5774], ["Al", 0.4091, 0.0876, 0.5335], ["O", 0.5924, 0.9798, 0.0333], ["Al", 0.8126, 0.5007, 0.8181], ["O", 0.7587, 0.3782, 0.1548], ["Al", 0.5773, 0.05, 0.7616], ["O", 0.9994, 0.074, 0.2188], ["O", 0.4797, 0.3991, 0.1845], ["O", 0.3815, 0.2924, 0.9974], ["Al", 0.0468, 0.9467, 0.8851], ["O", 0.1119, 0.0895, 0.4366], ["Al", 0.6275, 0.42, 0.2261], ["O", 0.2855, 0.0954, 0.6245], ["Al", 0.809, 0.0466, 0.9233], ["Al", 0.3674, 0.4349, 0.5331], ["Al", 0.325, 0.2062, 0.728], ["Al", 0.923, 0.6692, 0.0517], ["Al", 0.7252, 0.6329, 0.377], ["Sr", 0.2762, 0.4901, 0.7754], ["Al", 0.776, 0.2918, 0.0206], ["Al", 0.3598, 0.4218, 0.0836], ["O", 0.0774, 0.6885, 0.9945], ["Al", 0.6141, 0.8661, 0.5081], ["Al", 0.9187, 0.4026, 0.1716], ["O", 0.623, 0.7451, 0.4021], ["Al", 0.2318, 0.7348, 0.2902], ["O", 0.7734, 0.7136, 0.0859], ["O", 0.3762, 0.7568, 0.3518], ["Al", 0.6367, 0.1665, 0.5119], ["O", 0.5779, 0.7852, 0.1539], ["O", 0.3907, 0.8082, 0.9712], ["O", 0.4928, 0.1789, 0.4345], ["O", 0.7546, 0.1177, 0.4243], ["Al", 0.5032, 0.2902, 0.8963], ["Al", 0.2758, 0.1764, 0.9792], ["O", 0.5773, 0.951, 0.375], ["O", 0.8848, 0.7211, 0.5977], ["O", 0.1583, 0.874, 0.2605], ["O", 0.9439, 0.8965, 0.3895], ["Al", 0.5107, 0.8219, 0.2898], ["Al", 0.4477, 0.0604, 0.3008], ["O", 0.756, 0.526, 0.4882], ["O", 0.8694, 0.6728, 0.3336], ["O", 0.0319, 0.1912, 0.6485], ["O", 0.3721, 0.1848, 0.2477], ["O", 0.1603, 0.983, 0.7857], ["O", 0.6567, 0.5693, 0.2506], ["O", 0.7192, 0.0836, 0.8074], ["Al", 0.0655, 0.9877, 0.329], ["Al", 0.4433, 0.8007, 0.7295], ["O", 0.5995, 0.3664, 0.3682], ["O", 0.8873, 0.619, 0.8961], ["O", 0.9059, 0.4681, 0.6982], ["O", 0.1079, 0.5041, 0.8964], ["O", 0.7985, 0.8988, 0.9587], ["O", 0.9765, 0.3987, 0.3149], ["Sr", 0.7666, 0.7872, 0.7775], ["Al", 0.0394, 0.6466, 0.8418], ["Al", 0.0093, 0.1408, 0.0824], ["Sr", 0.1757, 0.2681, 0.2782], ["O", 0.9432, 0.2868, 0.0701], ["Al", 0.4511, 0.3007, 0.3211], ["O", 0.3432, 0.3789, 0.3943], ["Al", 0.1485, 0.6299, 0.5354], ["O", 0.2144, 0.4367, 0.1356], ["O", 0.5629, 0.593, 0.005], ["O", 0.472, 0.8216, 0.5746], ["O", 0.2086, 0.7901, 0.5399], ["O", 0.6003, 0.1191, 0.2295], ["O", 0.227, 0.2297, 0.8406], ["O", 0.3625, 0.9852, 0.4292], ["Sr", 0.9123, 0.2734, 0.5026], ["O", 0.2762, 0.5508, 0.5668], ["Al", 0.9034, 0.8652, 0.5408], ["Al", 0.1133, 0.0732, 0.5956], ["Al", 0.438, 0.6581, 0.9475], ["Al", 0.7092, 0.8669, 0.0821], ["O", 0.7794, 0.1323, 0.0519], ["O", 0.1527, 0.9088, 0.9957], ["O", 0.463, 0.6539, 0.7853], ["Al", 0.8854, 0.818, 0.2691], ["Al", 0.8869, 0.569, 0.5833], ["O", 0.1373, 0.6397, 0.365], ["Al", 0.4443, 0.9308, 0.0524], ["O", 0.158, 0.1768, 0.0728], ["Al", 0.6413, 0.4194, 0.5107], ["O", 0.9665, 0.0722, 0.9357], ["O", 0.3518, 0.033, 0.9686], ["O", 0.5541, 0.061, 0.6028], ["Al", 0.1737, 0.5609, 0.0426], ["Al", 0.6252, 0.1241, 0.0789], ["O", 0.2242, 0.6887, 0.1447], ["Al", 0.1348, 0.8293, 0.692], ["O", 0.4707, 0.1682, 0.7974], ["O", 0.613, 0.2573, 0.0004], ["Al", 0.7032, 0.031, 0.3106], ["O", 0.7681, 0.9175, 0.2238], ["O", 0.4989, 0.4198, 0.821], ["Sr", 0.0186, 0.3017, 0.83], ["O", 0.0115, 0.5402, 0.4974], ["Al", 0.3429, 0.8381, 0.483], ["O", 0.8061, 0.3707, 0.8955], ["O", 0.9644, 0.5498, 0.1504], ["O", 0.6965, 0.5755, 0.7474], ["Al", 0.6402, 0.6479, 0.1186], ["O", 0.5188, 0.4881, 0.5794], ["Al", 0.1225, 0.8068, 0.1077], ["Al", 0.5521, 0.5302, 0.7329], ["O", 0.0316, 0.9305, 0.6081], ["O", 0.9703, 0.7968, 0.1442], ["O", 0.5466, 0.8994, 0.7858], ["Al", 0.001, 0.5602, 0.3366], ["O", 0.3437, 0.3285, 0.6415], ["O", 0.0074, 0.8144, 0.8141], ["O", 0.1114, 0.6623, 0.6976], ["O", 0.2936, 0.8222, 0.7615], ["Al", 0.2735, 0.9156, 0.8894]]}, "structure_after_r2scan": {"lattice_angstrom": [[11.046, 0.073, -0.22], [0.073, 11.085, 0.088], [-0.22, 0.088, 11.689]], "sites_fractional": [["O", 0.4213, 0.9388, 0.2176], ["O", 0.7518, 0.9041, 0.5671], ["O", 0.3239, 0.5494, 0.9891], ["O", 0.7038, 0.2866, 0.5694], ["Al", 0.3968, 0.1168, 0.5367], ["O", 0.6099, 0.9636, 0.0418], ["Al", 0.8063, 0.5143, 0.8193], ["O", 0.7537, 0.3804, 0.1493], ["Al", 0.5718, 0.0491, 0.7566], ["O", 0.0001, 0.0747, 0.2066], ["O", 0.4745, 0.3999, 0.1854], ["O", 0.3768, 0.2883, 0.9957], ["Al", 0.0765, 0.9724, 0.8879], ["O", 0.0987, 0.1008, 0.424], ["Al", 0.6262, 0.4213, 0.2253], ["O", 0.2689, 0.0606, 0.623], ["Al", 0.8161, 0.0504, 0.9163], ["Al", 0.3641, 0.4054, 0.5385], ["Al", 0.2975, 0.1696, 0.7328], ["Al", 0.9175, 0.6815, 0.0369], ["Al", 0.7254, 0.6287, 0.3748], ["Sr", 0.2668, 0.4775, 0.7913], ["Al", 0.7707, 0.2969, 0.0177], ["Al", 0.3522, 0.4158, 0.0809], ["O", 0.0748, 0.7043, 0.9901], ["Al", 0.6128, 0.8647, 0.5076], ["Al", 0.9162, 0.4142, 0.1626], ["O", 0.6223, 0.7415, 0.4058], ["Al", 0.2268, 0.7287, 0.2974], ["O", 0.7646, 0.7177, 0.0785], ["O", 0.3704, 0.7595, 0.3641], ["Al", 0.6422, 0.1572, 0.5105], ["O", 0.5473, 0.7733, 0.162], ["O", 0.3992, 0.8022, 0.975], ["O", 0.4998, 0.1796, 0.427], ["O", 0.7598, 0.1122, 0.4213], ["Al", 0.4894, 0.2817, 0.892], ["Al", 0.2728, 0.1655, 0.9651], ["O", 0.5776, 0.9517, 0.377], ["O", 0.893, 0.724, 0.5955], ["O", 0.1532, 0.8723, 0.2652], ["O", 0.9476, 0.8955, 0.39], ["Al", 0.5046, 0.8176, 0.2981], ["Al", 0.4426, 0.0626, 0.3096], ["O", 0.7564, 0.5269, 0.4913], ["O", 0.8755, 0.665, 0.3345], ["O", 0.0397, 0.1939, 0.6391], ["O", 0.3673, 0.1896, 0.251], ["O", 0.2113, 0.0491, 0.8447], ["O", 0.6626, 0.5723, 0.2463], ["O", 0.7209, 0.0748, 0.8004], ["Al", 0.0621, 0.9918, 0.3218], ["Al", 0.437, 0.8027, 0.7277], ["O", 0.6013, 0.3759, 0.3667], ["O", 0.8824, 0.6439, 0.8824], ["O", 0.9001, 0.4747, 0.7079], ["O", 0.0957, 0.5106, 0.8998], ["O", 0.8265, 0.8997, 0.9555], ["O", 0.9716, 0.4131, 0.3063], ["Sr", 0.7625, 0.8056, 0.7706], ["Al", 0.0434, 0.6584, 0.8436], ["Al", 0.0075, 0.1463, 0.0745], ["Sr", 0.1708, 0.2663, 0.2643], ["O", 0.9404, 0.2928, 0.0714], ["Al", 0.4492, 0.3061, 0.3207], ["O", 0.34, 0.3812, 0.3951], ["Al", 0.1551, 0.6181, 0.5496], ["O", 0.2064, 0.4297, 0.1321], ["O", 0.5662, 0.5851, 0.0021], ["O", 0.474, 0.821, 0.578], ["O", 0.2204, 0.7774, 0.5531], ["O", 0.6059, 0.1203, 0.2209], ["O", 0.2328, 0.2668, 0.8277], ["O", 0.3577, 0.9992, 0.4349], ["Sr", 0.9144, 0.2716, 0.4873], ["O", 0.2646, 0.5108, 0.5877], ["Al", 0.9068, 0.8692, 0.5374], ["Al", 0.1114, 0.0761, 0.5737], ["Al", 0.435, 0.6491, 0.9442], ["Al", 0.7436, 0.8769, 0.0772], ["O", 0.7839, 0.1297, 0.0427], ["O", 0.1664, 0.9127, 0.0047], ["O", 0.4465, 0.6504, 0.784], ["Al", 0.8939, 0.812, 0.2729], ["Al", 0.8856, 0.5691, 0.5902], ["O", 0.1399, 0.636, 0.384], ["Al", 0.4629, 0.908, 0.0772], ["O", 0.1577, 0.1774, 0.0585], ["Al", 0.6405, 0.4167, 0.5101], ["O", 0.9728, 0.0882, 0.9245], ["O", 0.38, 0.031, 0.997], ["O", 0.5492, 0.0683, 0.6042], ["Al", 0.1483, 0.5568, 0.0494], ["Al", 0.6242, 0.1181, 0.0747], ["O", 0.2099, 0.6801, 0.1578], ["Al", 0.1436, 0.8223, 0.6874], ["O", 0.4555, 0.1517, 0.8032], ["O", 0.6097, 0.2511, 0.9909], ["Al", 0.7027, 0.0287, 0.3086], ["O", 0.7696, 0.9101, 0.2274], ["O", 0.4886, 0.4107, 0.8105], ["Sr", 0.0098, 0.3056, 0.8208], ["O", 0.0124, 0.5277, 0.5127], ["Al", 0.3409, 0.8487, 0.4867], ["O", 0.7991, 0.3839, 0.8992], ["O", 0.971, 0.5484, 0.11], ["O", 0.6842, 0.586, 0.7439], ["Al", 0.6312, 0.6517, 0.1167], ["O", 0.5137, 0.4723, 0.5824], ["Al", 0.1219, 0.8096, 0.109], ["Al", 0.5409, 0.5271, 0.7289], ["O", 0.0426, 0.9323, 0.6024], ["O", 0.9654, 0.7982, 0.1444], ["O", 0.5481, 0.8953, 0.7844], ["Al", 0.0032, 0.5567, 0.3632], ["O", 0.3574, 0.2596, 0.607], ["O", 0.0413, 0.8437, 0.8072], ["O", 0.1146, 0.6597, 0.7039], ["O", 0.2898, 0.8458, 0.769], ["Al", 0.2998, 0.9206, 0.9113]]}, "run_times": ["r²SCAN and HSE06 on the channel's crystal in our DFT code (8 atoms): 26 s on 16 vCPUs (Intel Xeon).", "melt and quench of the insulator on the channel with PET-MAD, 10 runs (234 atoms): 518 to 1,430 s each on 16 vCPUs (AMD EPYC, Intel Xeon).", "r²SCAN relaxation of the stack in our DFT code, 10 runs (234 atoms): 110 to 267 s each on 16 vCPUs (Intel Xeon).", "melt, quench and vibrations of the glass with PET-MAD, on its energy's gradient, 6 runs (120 atoms): 3,683 to 3,813 s each on 4 vCPUs (AMD EPYC).", "r²SCAN relaxation of the glass in our DFT code, 6 runs (120 atoms): 91 to 469 s each on 16 vCPUs (AMD EPYC, Intel Xeon).", "levels of the glass in our DFT code, once with HSE06 and twice with dielectric-dependent PBE0, 6 runs (120 atoms): 153 to 472 s each on 16 vCPUs (AMD EPYC, Intel Xeon)."]}